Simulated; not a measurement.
{"material": "amorphous SiO₂/largely crystalline HfO₂ with an oxide layer of 75% Y and 25% Ta", "family": "dipole layers between amorphous silica and largely crystalline hafnia", "design": {"dopant": "Y", "codopant": "Ta", "share": 25}, "added_cations_1e14_per_cm2": {"Ta": 1.81, "Y": 5.44}, "method": "Learned potentials made this structure. NEP89 quenched the two films, and PET-MAD relaxed them, and then, with every mass set to 25 u, melted the middle of the stack at 5000 K, held it at 3200 K for 4.5 ps, cooled it to 1400 K in 9 ps and then to 100 K, and relaxed it. r²SCAN at 500 eV (PAW, Γ point, dipole correction) then relaxed it for up to 12 steps, towards 0.12 eV/Å. Atoms tagged 0 stayed where the potentials put them, and those tagged 2 moved as one body. The undoped stacks' and crystalline oxides' values were calculated beforehand in the DFT code, with the same PAW files. A threshold shift is the vacuum step of a blank, which is the same stack with a layer of HfO₂, less this stack's.", "check_against_measurements": "This method missed its check: for six elements, differences between mean shifts were 0.32 V off, where 0.25 was allowed and predicting no change gives 0.44. That supports a large change's direction, and not its size. The other quantities are unchecked. Measured with Y alone, in other stacks: −0.14 V for 0.1 nm of its oxide, and −0.22 V for 0.7 nm (Zheng et al., IEEE Transactions on Electron Devices, 2022).", "limits": "There is no silicon channel, gate metal or fixed charge, and the layer was put at the interface by hand. The potentials have no explicit long-range electrostatics. PET-MAD's energies favour large dipoles more than r²SCAN's do, so it probably exaggerates differences between layers. The slab's free faces can set its gap. The melt's height is fixed by an assumed volume for each oxide, which the added thickness mostly repeats.", "note": "This is one small glass. Its step scatters from glass to glass by 0.6 to 1.2 V, depending on the layer, so only the mean of many is a prediction. A state's shares are as the DFT code divides it among the atoms, and another division would give other shares.", "zero_of_the_shifts": "The blank only adds HfO₂ to HfO₂, which should shift nothing, yet its vacuum step lies 0.26 ± 0.05 V from that of the stack with no layer, for an unknown cause. So the zero of these shifts is unsure by about that much, and those from the blank were mostly more negative than the measured ones. This layer's mean shift is negative from the blank and positive from the stack with no layer, so the calculation doesn't show which way it moves a threshold.", "threshold_shift_of_all_cells_V": {"mean": -0.205, "standard_error": 0.072, "cells": 128, "mean_from_the_stack_with_no_layer": 0.06}, "r2SCAN": {"vacuum_step_hafnia_less_silica_eV": -1.399, "slab_gap_eV": 4.244, "highest_filled_state_shares": {"O": 0.94, "Si": 0.01, "Hf": 0.03, "Y": 0.01, "Ta": 0.0}, "lowest_empty_state_shares": {"O": 0.4, "Si": 0.0, "Hf": 0.29, "Y": 0.04, "Ta": 0.27}, "threshold_shift_V": -0.018, "largest_force_left_eV_per_angstrom": 0.099, "dopants": {"Ta": {"effective_coordination_number": 5.37, "oxygen_bond_angstrom": 1.954, "share_of_its_oxygens_on_Si": 0.0, "share_of_its_oxygens_on_Hf": 0.7}, "Y": {"effective_coordination_number": 5.61, "oxygen_bond_angstrom": 2.298, "share_of_its_oxygens_on_Si": 0.32, "share_of_its_oxygens_on_Hf": 0.71}}, "Si_O_Si_bridges": 43, "oxygens_on_one_Si": 10, "O_O_bonds": 0}, "structure_from_the_learned_potentials": {"cell_angstrom": [10.5, 10.5, 29.0], "elements": "O O O O O O Si O O O O O Si Si O O Si O O Si O O Si Si O O O Si O Si Si O O O O O Si O O O Si O O Si Si Si O Si Si Si Si Si O O Si Si O O O O O Si O O Si O O O O O O O Hf O Hf Hf O Hf Hf Hf O Hf O O O O O O O Hf Hf O Hf Hf O O O O Hf O O O Hf O O O O Hf O O O O O Hf O O O Hf Hf Hf O Hf O O O Hf Hf O O O O O O O O O O Hf Hf O O O Hf O Y O O Y O Ta O Ta O O O O O O O Y Y Y Y O O O", "tags": "1101110100001111010000111111010101100110101000101111100111111001100000012111212122221221212121112122112121121112211121111222212211221222212111221111111111111111111111", "positions_angstrom": [[9.132, 3.331, 11.47], [2.338, 10.246, 13.161], [5.738, 10.232, 6.136], [3.809, 7.711, 13.77], [2.944, 5.377, 13.092], [4.724, 1.483, 10.215], [6.43, 6.566, 7.364], [2.052, 5.48, 10.688], [1.25, 0.537, 7.249], [0.655, 1.933, 5.128], [3.642, 8.702, 6.574], [6.142, 5.999, 8.886], [6.089, 5.952, 15.061], [5.201, 6.947, 9.889], [10.07, 1.296, 8.916], [6.582, 8.953, 12.975], [0.728, 7.141, 7.765], [2.258, 1.917, 9.259], [9.621, 7.134, 5.218], [8.644, 1.46, 8.103], [10.139, 5.967, 7.522], [3.02, 0.403, 5.456], [4.21, 6.384, 12.886], [9.246, 10.242, 11.939], [7.873, 6.69, 12.296], [8.306, 0.943, 11.426], [10.383, 6.495, 11.71], [2.499, 4.411, 11.849], [0.461, 9.756, 5.023], [7.282, 8.123, 11.74], [0.999, 1.764, 8.285], [4.513, 6.453, 11.274], [2.16, 6.698, 7.112], [0.855, 7.371, 9.348], [6.486, 2.93, 11.407], [4.944, 6.432, 6.649], [1.363, 0.512, 5.632], [7.848, 2.381, 9.212], [8.616, 8.915, 11.262], [7.773, 0.113, 7.877], [3.474, 0.834, 9.466], [8.379, 9.39, 5.706], [6.926, 7.339, 15.248], [7.14, 9.61, 6.763], [4.124, 10.233, 6.513], [3.674, 7.267, 7.285], [4.884, 1.404, 12.891], [10.28, 2.947, 6.113], [1.187, 6.854, 10.831], [9.346, 6.367, 12.936], [1.85, 9.742, 11.685], [7.924, 2.414, 10.85], [9.641, 4.834, 13.537], [0.056, 8.493, 7.169], [9.87, 8.713, 5.717], [4.964, 2.332, 11.593], [0.324, 10.338, 11.536], [1.88, 8.111, 11.6], [5.552, 5.796, 13.531], [9.195, 9.199, 16.235], [9.202, 10.105, 13.577], [9.252, 5.818, 6.166], [8.962, 2.128, 6.651], [6.257, 8.048, 10.48], [10.148, 3.435, 12.739], [9.746, 4.379, 5.522], [3.961, 7.389, 8.88], [6.796, 8.162, 7.427], [7.65, 5.815, 6.571], [4.055, 0.388, 8.007], [0.745, 3.134, 7.429], [2.821, 10.205, 10.451], [5.18, 6.653, 22.447], [4.739, 6.16, 16.026], [3.139, 7.574, 15.779], [8.646, 5.562, 18.476], [5.179, 2.769, 23.92], [6.903, 8.137, 19.851], [3.429, 4.065, 23.55], [7.763, 9.09, 14.822], [1.68, 2.77, 23.922], [6.93, 9.316, 23.548], [10.43, 0.286, 22.162], [6.929, 2.815, 21.966], [0.196, 1.778, 18.457], [5.182, 8.021, 23.918], [5.179, 10.461, 23.972], [6.5, 10.475, 15.481], [3.427, 2.814, 21.965], [1.656, 5.709, 18.496], [3.429, 9.316, 23.548], [8.744, 6.93, 20.303], [6.927, 4.065, 23.55], [10.473, 3.177, 19.889], [8.91, 1.976, 16.573], [5.108, 6.95, 20.304], [3.429, 0.287, 22.158], [6.858, 1.346, 18.19], [8.677, 6.651, 22.448], [10.433, 8.066, 21.961], [1.728, 1.631, 20.37], [1.671, 6.954, 20.196], [10.43, 9.313, 23.549], [1.8, 1.02, 16.499], [3.43, 5.538, 22.161], [3.297, 1.642, 18.417], [5.174, 1.707, 20.371], [1.679, 6.651, 22.446], [7.039, 6.849, 18.324], [7.063, 4.083, 18.046], [9.176, 5.715, 16.468], [8.68, 8.02, 23.919], [8.679, 10.462, 23.977], [6.861, 2.846, 19.762], [3.359, 6.99, 18.188], [0.017, 4.422, 18.186], [10.43, 2.813, 21.968], [8.924, 0.693, 18.253], [10.317, 8.385, 19.839], [3.523, 3.038, 19.916], [10.364, 7.086, 18.296], [5.18, 1.402, 22.447], [3.43, 8.065, 21.963], [1.679, 5.211, 23.973], [5.179, 5.211, 23.975], [10.296, 7.429, 16.127], [1.679, 1.401, 22.45], [8.681, 2.771, 23.923], [5.352, 9.257, 19.248], [3.179, 4.16, 17.926], [8.676, 5.211, 23.976], [6.928, 5.537, 22.16], [1.761, 4.228, 20.047], [6.933, 8.066, 21.962], [1.679, 8.02, 23.917], [6.932, 0.289, 22.16], [1.68, 10.461, 23.975], [3.455, 8.271, 19.787], [10.428, 4.065, 23.552], [1.362, 8.625, 15.435], [5.18, 4.148, 19.84], [8.706, 1.631, 20.117], [8.681, 1.403, 22.451], [10.427, 5.538, 22.162], [10.098, 3.781, 15.82], [1.178, 3.558, 12.211], [4.111, 9.286, 15.894], [4.956, 0.044, 17.495], [3.788, 3.488, 11.526], [1.676, 0.364, 18.83], [10.132, 2.361, 13.942], [2.877, 2.625, 16.642], [1.753, 3.568, 15.554], [3.036, 9.635, 18.27], [6.791, 4.544, 15.395], [8.448, 9.417, 19.45], [8.674, 4.168, 20.002], [9.572, 7.363, 14.19], [4.59, 2.108, 16.097], [4.677, 9.991, 13.833], [0.67, 0.108, 14.723], [6.827, 2.577, 16.201], [5.199, 5.628, 18.231], [0.105, 9.852, 18.323], [1.629, 9.507, 20.247], [1.546, 6.295, 16.454]]}, "structure_after_r2SCAN": {"cell_angstrom": [10.5, 10.5, 29.0], "elements": "O O O O O O Si O O O O O Si Si O O Si O O Si O O Si Si O O O Si O Si Si O O O O O Si O O O Si O O Si Si Si O Si Si Si Si Si O O Si Si O O O O O Si O O Si O O O O O O O Hf O Hf Hf O Hf Hf Hf O Hf O O O O O O O Hf Hf O Hf Hf O O O O Hf O O O Hf O O O O Hf O O O O O Hf O O O Hf Hf Hf O Hf O O O Hf Hf O O O O O O O O O O Hf Hf O O O Hf O Y O O Y O Ta O Ta O O O O O O O Y Y Y Y O O O", "tags": "1101110100001111010000111111010101100110101000101111100111111001100000012111212122221221212121112122112121121112211121111222212211221222212111221111111111111111111111", "positions_angstrom": [[9.187, 3.316, 11.302], [2.395, 10.234, 13.039], [5.738, 10.232, 6.136], [3.88, 7.682, 13.642], [2.967, 5.358, 12.986], [4.744, 1.446, 10.206], [6.43, 6.566, 7.364], [2.14, 5.478, 10.553], [1.25, 0.537, 7.249], [0.655, 1.933, 5.128], [3.642, 8.702, 6.574], [6.142, 5.999, 8.886], [6.216, 5.901, 14.836], [5.214, 6.962, 9.844], [10.067, 1.305, 8.916], [6.667, 8.953, 12.822], [0.728, 7.141, 7.765], [2.252, 1.893, 9.274], [9.621, 7.134, 5.218], [8.644, 1.46, 8.103], [10.139, 5.967, 7.522], [3.02, 0.403, 5.456], [4.248, 6.348, 12.784], [9.292, 10.222, 11.781], [7.92, 6.663, 12.121], [8.336, 0.922, 11.298], [10.42, 6.39, 11.529], [2.562, 4.407, 11.72], [0.461, 9.756, 5.023], [7.344, 8.112, 11.59], [0.999, 1.764, 8.285], [4.522, 6.448, 11.191], [2.16, 6.698, 7.112], [0.896, 7.432, 9.319], [6.537, 2.918, 11.377], [4.944, 6.432, 6.649], [1.363, 0.512, 5.632], [7.819, 2.412, 9.141], [8.678, 8.892, 11.094], [7.773, 0.113, 7.877], [3.484, 0.822, 9.454], [8.379, 9.39, 5.706], [7.044, 7.292, 15.016], [7.14, 9.61, 6.763], [4.124, 10.233, 6.513], [3.674, 7.267, 7.285], [4.927, 1.435, 12.859], [10.28, 2.947, 6.113], [1.252, 6.827, 10.752], [9.39, 6.318, 12.755], [1.883, 9.694, 11.593], [7.946, 2.408, 10.767], [9.694, 4.79, 13.365], [0.056, 8.493, 7.169], [9.87, 8.713, 5.717], [5.012, 2.334, 11.547], [0.375, 10.316, 11.402], [1.894, 8.064, 11.586], [5.614, 5.74, 13.338], [9.288, 9.197, 16.016], [9.24, 10.087, 13.412], [9.252, 5.818, 6.166], [8.962, 2.128, 6.651], [6.264, 8.083, 10.386], [10.218, 3.409, 12.548], [9.746, 4.379, 5.522], [3.961, 7.389, 8.88], [6.796, 8.162, 7.427], [7.65, 5.815, 6.571], [4.055, 0.388, 8.007], [0.745, 3.134, 7.429], [2.863, 10.125, 10.366], [5.281, 6.634, 22.122], [4.869, 6.111, 15.8], [3.24, 7.562, 15.649], [8.727, 5.538, 18.181], [5.281, 2.75, 23.595], [7.007, 8.116, 19.539], [3.531, 4.045, 23.225], [7.823, 9.083, 14.643], [1.781, 2.75, 23.597], [7.032, 9.297, 23.222], [10.531, 0.267, 21.836], [7.031, 2.796, 21.64], [0.287, 1.761, 18.133], [5.284, 8.002, 23.593], [5.281, 10.442, 23.647], [6.587, 10.488, 15.283], [3.529, 2.795, 21.64], [1.745, 5.678, 18.205], [3.531, 9.296, 23.222], [8.844, 6.913, 19.99], [7.029, 4.046, 23.225], [10.56, 3.144, 19.576], [9.015, 1.912, 16.255], [5.204, 6.924, 19.981], [3.531, 0.268, 21.833], [6.974, 1.34, 17.883], [8.779, 6.632, 22.123], [10.535, 8.046, 21.636], [1.825, 1.611, 20.05], [1.788, 6.932, 19.889], [10.532, 9.294, 23.224], [1.918, 0.986, 16.254], [3.532, 5.518, 21.836], [3.395, 1.64, 18.114], [5.268, 1.672, 20.034], [1.781, 6.632, 22.12], [7.138, 6.835, 18.016], [7.166, 4.072, 17.754], [9.272, 5.707, 16.201], [8.782, 8.001, 23.594], [8.781, 10.443, 23.652], [6.966, 2.819, 19.441], [3.446, 6.993, 17.863], [0.106, 4.401, 17.897], [10.532, 2.794, 21.643], [9.029, 0.653, 17.926], [10.419, 8.374, 19.532], [3.624, 3.029, 19.607], [10.483, 7.067, 18.014], [5.282, 1.383, 22.122], [3.532, 8.045, 21.638], [1.781, 5.192, 23.648], [5.281, 5.192, 23.649], [10.414, 7.42, 15.878], [1.781, 1.382, 22.124], [8.782, 2.751, 23.598], [5.456, 9.237, 18.969], [3.286, 4.15, 17.632], [8.778, 5.192, 23.651], [7.03, 5.518, 21.835], [1.853, 4.204, 19.744], [7.035, 8.046, 21.637], [1.781, 8.0, 23.592], [7.034, 0.27, 21.835], [1.782, 10.441, 23.65], [3.556, 8.261, 19.483], [10.53, 4.046, 23.227], [1.478, 8.632, 15.287], [5.283, 4.121, 19.558], [8.816, 1.605, 19.804], [8.783, 1.383, 22.126], [10.529, 5.518, 21.837], [10.185, 3.765, 15.584], [1.24, 3.54, 12.015], [4.248, 9.261, 15.696], [5.065, 0.077, 17.267], [3.864, 3.502, 11.433], [1.776, 0.35, 18.522], [10.216, 2.316, 13.727], [2.988, 2.619, 16.354], [1.839, 3.522, 15.267], [3.156, 9.632, 17.997], [6.957, 4.5, 15.112], [8.546, 9.389, 19.126], [8.772, 4.144, 19.711], [9.68, 7.352, 13.958], [4.693, 2.115, 15.811], [4.724, 9.956, 13.655], [0.716, 0.107, 14.553], [6.932, 2.511, 15.854], [5.307, 5.603, 17.966], [0.212, 9.829, 18.03], [1.726, 9.489, 19.948], [1.625, 6.228, 16.167]]}, "run_times": ["melt and quench of 2 cells with the learned potential PET-MAD, 64 runs (166 atoms): 3,038 to 5,411 s each on 4 vCPUs (AMD EPYC).", "r²SCAN relaxation, 128 runs (166 atoms): 117 to 782 s each on 16 vCPUs (AMD EPYC, Intel Xeon).", "HSE06 single point, 4 runs (166 atoms): 373 to 841 s each on 16 vCPUs (AMD EPYC, Intel Xeon)."]}